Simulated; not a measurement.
{"formula": "MgCrTi(PO4)3", "space_group": "R3c", "property": "band gap and magnetic moments under pressure", "method": {"name": "r²SCAN+U (U = 1 eV on Cr and 1.4 eV on Ti), from cells of slightly less and more volume with the shape and atoms relaxed, at 0 K", "program": "dft", "known_error": "In our tests of r²SCAN on nine mostly stiff crystals without moments, the gap's dE/d ln V was on average 1.0 eV from the measured one and its dE/dP 7 meV per GPa, though a soft crystal's error per GPa can be many times that, and those tests say nothing of a magnet's slopes."}, "notes": ["The remaining notes are on the crystal's structure and ground state.", "In our tests on oxides, the gap in r²SCAN with a U missed measured ones by 0.5 eV on average, and was about as often too wide as too narrow.", "r²SCAN+U can choose the wrong magnetic order, or give one to a crystal that really has none."], "caution": "Some of these results are doubtful; see the notes after them.", "values": {"gap_slope_with_pressure_meV_per_GPa": -3.5, "gap_slope_with_log_volume_eV": 0.5, "least_direct_gap_slope_with_log_volume_eV": 0.2, "log_moment_slope_with_log_volume": 0.07, "hydrostatic_bulk_modulus_GPa": 140}, "structure": {"cell": {"a": 8.514, "c": 20.47}, "sites": [["Mg", "6a", 0, 0, 0.0003], ["Cr", "6a", 0, 0, 0.1398], ["Ti", "6a", 0, 0, 0.3549], ["P", "18b", 0.0002, 0.294, 0.2477], ["O", "18b", 0.0056, 0.1928, 0.3095], ["O", "18b", 0.0202, 0.1832, 0.924], ["O", "18b", 0.142, 0.4681, 0.8538], ["O", "18b", 0.1667, 0.4849, 0.2411]], "relaxed_in": "r²SCAN+U (U = 1 eV on Cr and 1.4 eV on Ti)", "starting_structure": "a calculated one from the Materials Project"}, "ground_state": {"method": "r²SCAN+U", "program": "dft", "energy_above_hull_meV_per_atom": 4, "band_gap_eV": 2.48, "magnetic_order": "ferromagnetic", "kind_of_order_is_decided_in_this_method": false}, "notes_on_the_results": {"notes": ["With 2% less and more volume (steps of 0.02 in ln V), and the shape and atoms relaxed, in the same magnetic order, the pressure changes by +2.94 and −2.68 GPa, which is a bulk modulus of 140 GPa. Each 1% of volume changes a by 0.27% and c by 0.46%.", "The r²SCAN+U gap changes by −11 meV when squeezed and by +9 meV when stretched, so dE/d ln V is 0.50 eV and dE/dP is −3.5 meV per GPa.", "The least direct gap changes by −5 meV when squeezed and by +3 meV when stretched, so its dE/d ln V is 0.20 eV and its dE/dP is −1.4 meV per GPa.", "The integral of the spin density's size, which is 0.18 μB per atom, changes by −0.13% when squeezed and by +0.14% when stretched, so d ln m/d ln V is 0.07. The net moment doesn't change.", "A slope of under 1 eV in the volume is within the method's error, so even its sign is unsure.", "The remaining notes are on the crystal's structure and ground state.", "The magnetic order is undecided, since the lowest states are too close to rank with confidence."]}, "run_times": {"this_property": ["r²SCAN+U relaxation in a fixed cell, 5 runs (36 atoms, 98 k-points, spin-polarised): from 40 s (2 steps) to 99 s (6 steps) on 16 vCPUs (AMD EPYC), summing to 5.6 min.", "r²SCAN+U single point with band energies, 3 runs (36 atoms, 98 k-points, spin-polarised): from 35 s (bands at 14 k-points) to 46 s (bands at 25 k-points) on 16 vCPUs (AMD EPYC), summing to 2.1 min.", "Together these used 2.0 vCPU-hours."]}}